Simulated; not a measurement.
{"formula": "ScHf2Al3", "space_group": "Imma", "property": "plasma frequency and Fermi velocity", "method": {"name": "r²SCAN", "program": "The DFT code and BoltzTraP2 26.3.1", "known_error": "In our tests on 28 metals, its plasma frequencies missed the measured ones by 13% in the median and were mostly too high, most of all in the magnets Fe and FeSn, at 1.7 and 2.6 times the measured."}, "notes": ["BoltzTraP2 interpolated the bands from 1151 irreducible k-points. The sums over the Fermi surface are at 300 K, without spin–orbit coupling. The plasma frequency is Drude's, unscreened. All electrons are taken to have one mean free path λ, which isn't calculated. Correlations that make electrons heavier are left out.", "These are the figures of the magnetic order that is given, and can change much with that order."], "caution": "The crystal's structure or ground state is in some doubt; see the notes after the results.", "structure": {"cell": {"a": 4.253, "b": 8.323, "c": 12.745}, "sites": [["Sc", "4e", 0, 0.25, 0.1672], ["Hf", "4e", 0, 0.25, 0.5006], ["Hf", "4e", 0, 0.25, 0.8329], ["Al", "4a", 0, 0, 0], ["Al", "8h", 0, 0.003, 0.6649]], "relaxed_in": "r²SCAN", "starting_structure": "a calculated one from the Alexandria database"}, "values": {"plasma_frequency_eV": 4.11, "rms_fermi_velocity_1e5_m_per_s": 4.21, "resistivity_times_mean_free_path_1e-16_ohm_m2": 13.3, "lowest_plasma_frequency_eV": 3.76, "highest_plasma_frequency_eV": 4.31, "resistivity_times_mean_free_path_along_best_axis_1e-16_ohm_m2": 11.7, "resistivity_times_mean_free_path_along_worst_axis_1e-16_ohm_m2": 16.7, "spin_polarisation_of_current_percent": 20}, "ground_state": {"method": "r²SCAN", "program": "dft", "energy_above_hull_meV_per_atom": 71, "magnetic_order": "ferromagnetic"}, "notes_on_the_results": {"notes": ["The plasma frequency is 4.31 eV along a, 4.25 along b and 3.76 along c, with a root mean square of 4.11.", "The resistivity times λ is 11.7 × 10⁻¹⁶ Ω m² along a, 12.4 along b and 16.7 along c, with a harmonic mean of 13.3.", "The mean plasma frequency is 3.18 eV for the majority spin and 2.60 eV for the minority spin, which add in squares. In these sums the two spins have 0.38 and 0.30 states per eV and atom, with root-mean-square velocities of 4.37 and 4.01 × 10⁵ m/s. With one relaxation time, the current's spin polarisation is 20%, in favour of the majority spin.", "The remaining notes are on the crystal's structure and ground state.", "DFT often gives a metal weak moments that the real one lacks, so this one's may not be real."]}, "run_times": {"this_property": ["r²SCAN single point with band energies, 8 runs (12 atoms, 400 k-points, spin-polarised): from 22 s (bands at 64 k-points) to 1.9 min (bands at 320 k-points) on 16 vCPUs, summing to 7.5 min.", "BoltzTraP2, band interpolation and Boltzmann transport, 4 runs (12 atoms): from 5 s (16 bands, 64 irreducible k-points) to 13 s (17 bands, 1,151 irreducible k-points) on 4 vCPUs (AMD EPYC), summing to 33 s.", "Together these used 2.0 vCPU-hours."]}}